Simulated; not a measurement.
{"molecule": "Ni(CO)2", "what": "The cross section and rate for the ionisation of dicarbonylnickel by electrons, with its polarisability, in the gas", "formula": "C2NiO2", "ligands": {"CO": "carbonyl"}, "about": "Each species is calculated as one molecule in vacuum, in its lowest form found. Molecules are chosen to fill series, and some have never been made.", "series": ["The ions of M(CO)2, in the gas", "The ions of Ni(CO)L (L neutral), in the gas", "The ions of Ni(CO)ₙ, in the gas", "The ions of Ni(CO)₂₋ₙ(PF3)ₙ, in the gas"], "method": {"structure": "The lowest form found of the neutral, a singlet, from starts that the learned potential OrbMol-v2 proposed. It was relaxed in ωB97X-D3(BJ), in PySCF.", "cross_section": "The binary-encounter-Bethe (BEB) model of Kim and Rudd (Phys. Rev. A 50, 3954), a formula with no fitted constant, on the binding and kinetic energies of Hartree–Fock orbitals from PySCF 2.15.1. Those are in def2-TZVP. The level with the largest share (56%) of the orbital that ωB97X-D3(BJ)'s ion lacks is moved to ωB97M-V's vertical ionisation energy, as is any that lies above that, and the others keep Hartree–Fock's energies, which are often too deep. The rates depend strongly on those levels, so they're rougher than the peak. It's the total over all the ions that a collision gives, but leaves out excitation followed by autoionisation. Orbitals of like energies are listed together. Atoms beyond Ne have that basis uncontracted, and SBKJC core potentials, after Huo and Kim (Chem. Phys. Lett. 319, 576). Ionisation from those cores is left out.", "on_G₀W₀'s_levels": "The same sum, on ωB97X-D3(BJ)'s orbitals in that basis, with their binding energies from PySCF's G₀W₀ (density-fitted, by analytic continuation), and with no level moved. Each estimates a band of the photoelectron spectrum, without spin–orbit coupling, though beyond about 20 eV a real band often breaks up into satellites. Levels that DFT puts deeper than 40 eV only keep DFT's energies, and are marked so. A level's make-up is Löwdin's, in the free atoms' orbitals.", "dipole_and_polarisability": "ωB97M-V without its VV10 term, in PySCF, with all electrons in x2c-TZVPPall and diffuse functions. The polarisability is the electronic part alone, from the dipole in small static fields."}, "checks_against_measurements": ["On 1 measured peak cross section of a transition metal's compound, BEB on Hartree–Fock's levels is off by 0.30 Å² (2.0%), but that is too few to judge. BEB on G₀W₀'s levels is off by 9.7%.", "The rates, and the cross sections away from the peak, aren't checked.", "On 23 measured first photoelectron bands of transition metals' compounds (mostly closed shells), G₀W₀ is off by a mean of 0.25 eV (2.6%) and at most 0.7 eV, which passes the limit of 5% that was set beforehand. Their deeper levels aren't checked.", "On 16 measured polarisabilities (of hydrides, halides, three metallocenes and OsO4), ωB97M-V is off by a mean of 0.31 Å³ (3.6%), which passes the limit of 6% that was set beforehand, as do its trends. It had no case like this one, so this counts as unchecked."], "doubts": ["Some of these results are doubtful; see the notes after them."], "vertical_ionisation_energy_eV": {"ωB97M-V": 7.71, "PBE0-D3(BJ)": 7.87, "r²SCAN-D4": 8.44, "B2GP-PLYP-D3(BJ)": 9.28, "CCSD(T)": 8.23}, "Hartree–Fock_orbitals_[binding_eV,kinetic_eV,electrons]": [[9.0, 158.6, 2, "moved to the ionisation energy"], [10.0, 181.2, 2], [10.6, 195.7, 2], [11.1, 222.1, 4], [16.7, 57.9, 2], [17.5, 54.8, 8], [18.2, 61.2, 2], [22.0, 70.4, 4], [41.2, 78.0, 4], [83.9, 125.1, 6], [129.7, 66.0, 2], [309.5, 436.2, 4], [562.2, 794.4, 4]], "BEB_cross_section_Å²": {"8 eV": 0.0189, "10 eV": 0.162, "12 eV": 0.446, "15 eV": 0.963, "20 eV": 2.06, "30 eV": 4.52, "50 eV": 7.11, "70 eV": 8.18, "100 eV": 8.66, "200 eV": 8.0, "500 eV": 5.45, "1000 eV": 3.54}, "its_peak": {"eV": 111, "Å²": 8.68}, "BEB_rate_coefficient_for_Maxwellian_electrons_m³_per_s": {"kT = 2 eV": {"value": 2.4e-16, "with_the_methods'_highest_and_lowest_ionisation_energies": [1.4e-16, 2.4e-16]}, "kT = 3 eV": {"value": 1.5e-15, "with_the_methods'_highest_and_lowest_ionisation_energies": [1.1e-15, 1.5e-15]}, "kT = 5 eV": {"value": 8.7e-15, "with_the_methods'_highest_and_lowest_ionisation_energies": [7.3e-15, 8.7e-15]}, "kT = 10 eV": {"value": 4.7e-14, "with_the_methods'_highest_and_lowest_ionisation_energies": [4.3e-14, 4.7e-14]}}, "on_G₀W₀'s_levels": {"G₀W₀_levels_[binding_eV,kinetic_eV,electrons,make-up]": [[7.8, 176.5, 2, "73% Ni 3d, 20% Ni 4s"], [7.8, 219.1, 4, "94% Ni 3d"], [8.2, 182.3, 2, "77% Ni 3d"], [8.4, 194.1, 2, "85% Ni 3d"], [14.8, 59.4, 2, "40% C 2s, 30% C 2p"], [16.1, 55.5, 8, "67% O 2p, 29% C 2p"], [16.1, 64.7, 2, "30% O 2p, 23% C 2p"], [19.2, 69.9, 4, "50% O 2p, 22% C 2s"], [35.0, 79.1, 4, "58% O 2s"], [72.4, 125.1, 6, "100% Ni 3p", "DFT's"], [113.3, 65.9, 2, "98% Ni 3s", "DFT's"], [282.9, 435.4, 4, "99% C 1s", "DFT's"], [525.4, 793.7, 4, "100% O 1s", "DFT's"]], "BEB_cross_section_Å²": {"8 eV": 0.0246, "10 eV": 0.533, "12 eV": 1.06, "15 eV": 1.75, "20 eV": 3.42, "30 eV": 6.36, "50 eV": 9.26, "70 eV": 10.4, "100 eV": 10.8, "200 eV": 9.83, "500 eV": 6.63, "1000 eV": 4.29}, "its_peak": {"eV": 104, "Å²": 10.8}, "BEB_rate_coefficient_for_Maxwellian_electrons_m³_per_s": {"kT = 2 eV": 5.5e-16, "kT = 3 eV": 3e-15, "kT = 5 eV": 1.5e-14, "kT = 10 eV": 6.8e-14}, "agreement": "Its first level, at 7.81 eV, is 1% above ωB97M-V's vertical ionisation energy without its spin–orbit shift. Its peak is 25% above that on Hartree–Fock's levels, and its rate at kT = 3 eV is 101% above theirs."}, "in_ωB97M-V": {"dipole_moment_D": 1.11, "mean_polarisability_Å³": 9.26}, "atoms_in_ωB97X-D3(BJ)_Å": "Ni 0.000 0.000 0.000; C -1.635 -0.089 0.683; O -2.696 -0.263 1.053; C 1.201 -0.815 -1.021; O 1.875 -1.435 -1.694", "notes_on_the_results": {"doubts": ["ωB97M-V is 0.52 eV from CCSD(T) for the vertical ionisation energy, so the main value is unsure.", "CCSD(T) is unsure, since its triples move it by 0.98 eV for the vertical ionisation energy.", "The double hybrid lies 0.84 eV outside the other functionals' range for the vertical ionisation energy. Either side may be wrong, as where one determinant describes a species badly."]}, "run_times": ["ωB97X-D3(BJ) relaxations of a neutral species, with its vibrations, and its single points in four functionals and with spin–orbit coupling, and its ions at that structure, its Hartree–Fock orbitals and its dipole in small fields, in PySCF (5 atoms): 325 s on 4 vCPUs (AMD EPYC).", "ωB97X-D3(BJ) single points of a neutral and its cation, with the neutral's Hartree–Fock orbitals and G0W0 levels, in PySCF (5 atoms): 68 s on 4 vCPUs (AMD EPYC)."]}